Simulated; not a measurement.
{"formula": "K2Mg(CO3)2·4H2O", "space_group": "P2_1/c", "property": "surface energy and band edges", "of": {"face": "(1 0 -1)", "termination": "H, with H at 0.11 Å, O2H2 at 0.64 Å, O at 0.86 Å and KC at 1.64 Å beneath it as cut"}, "method": {"name": "r²SCAN+rVV10 on a slab, with HSE06 for the band edges that are marked so", "program": "dft", "known_error": "In our tests on ten faces, ionisation energies were on average 0.4 eV off in HSE06 and 0.8 in r²SCAN, and up to 1.1 and 1.7 too low (MgO), and seven faces' affinities 0.3 and 0.4 eV off on average, and up to 0.9 and 1.2; the surface energy is untested."}, "notes": ["The band edges are the crystal's own, and leave out the face's states in the gap.", "The cut isn't flat, but goes round some atoms.", "The slab is bare and stoichiometric. A learned potential (PET-OMat) chose its cut and starting positions, from which r²SCAN+rVV10 relaxed it, with its middle held. A reconstruction may have been missed.", "The remaining notes are on the crystal's structure and ground state.", "The gap in r²SCAN+rVV10 is typically 20 to 30% too narrow, by our tests."], "structure": {"cell": {"a": 6.707, "b": 6.178, "c": 12.005, "beta": 113.11}, "sites": [["K", "4e", 0.2284, 0.1359, 0.318], ["Mg", "2a", 0, 0, 0], ["H", "4e", 0.1958, 0.6528, 0.3601], ["H", "4e", 0.2112, 0.7015, 0.9757], ["H", "4e", 0.3125, 0.1836, 0.5772], ["H", "4e", 0.4313, 0.0942, 0.1126], ["C", "4e", 0.2581, 0.6416, 0.174], ["O", "4e", 0.109, 0.7168, 0.4032], ["O", "4e", 0.1227, 0.7005, 0.6472], ["O", "4e", 0.2975, 0.1605, 0.0545], ["O", "4e", 0.3137, 0.5456, 0.2768], ["O", "4e", 0.3384, 0.5772, 0.0977]], "relaxed_in": "r²SCAN+rVV10", "starting_structure": "a calculated one from the Materials Project", "slab": {"atoms": 138, "thickness_A": 19.8, "surface_cell": {"a": 6.18, "b": 11.22, "gamma": 90.0}}}, "values": {"surface_energy_J_per_m2": 0.42, "ionisation_energy_eV": 5.61, "electron_affinity_eV": 0.17, "ionisation_energy_hse06_eV": 6.5, "electron_affinity_hse06_eV": -0.28, "filled_surface_states_above_valence_top_eV": 0.38, "tensile_surface_stress_averaged_over_directions_N_per_m": 0.0, "outer_atoms_move_out_from_slab_middle_A": {"H": 0.07}}, "ground_state": {"method": "r²SCAN+rVV10", "program": "dft", "energy_above_hull_meV_per_atom": 0, "magnetic_order": "none"}, "notes_on_the_results": {"notes": ["The slab's lowest empty level lies 0.5 eV below the crystal's conduction band. It isn't counted as a state of the face, since it is bound by under 0.7 eV, if at all, and so probably spreads into the vacuum.", "The cut breaks 8.7 K–O (2.70 to 2.97 Å) bonds per nm², besides 8.7 K–O (3.01 to 3.41 Å) contacts and 5.8 H···O (1.64 to 1.73 Å) hydrogen bonds, for the two new faces together."]}, "run_times": {"this_property": ["The learned potential PET-OMat, first guess at the structure, which DFT may not use (46 atoms): 12 s on 4 vCPUs (Intel Xeon).", "The learned potential PET-OMat, screening and relaxations of candidate slabs, 4 runs: from 3.8 min (at most 128 atoms, 1 face) to 21 min (at most 200 atoms, 8 faces) on 16 vCPUs (Intel Xeon), summing to 39 min.", "r²SCAN+rVV10 relaxation in a fixed cell, 6 runs (6 k-points, cell with vacuum): from 26 s (92 atoms, 6 steps) to 86 s (138 atoms, 7 steps) on 16 vCPUs (AMD EPYC), summing to 4.7 min.", "r²SCAN+rVV10 single point, 12 runs: from 7 s (46 atoms, 32 k-points) to 60 s (138 atoms, 8 k-points, cell with vacuum) on 16 vCPUs (AMD EPYC), summing to 4.6 min.", "r²SCAN+rVV10 single point with band energies, 4 runs: from 5 s (46 atoms, 18 k-points, bands at 1 k-point) to 81 s (138 atoms, 8 k-points, bands at 14 k-points, cell with vacuum) on 16 vCPUs (AMD EPYC), summing to 3.4 min.", "r²SCAN+rVV10 single point with band energies (46 atoms, 12 k-points, bands at 1 k-point): 16 s on 4 vCPUs (AMD EPYC).", "HSE06 single point, 4 runs: from 13 s (46 atoms, 12 k-points) to 67 s (92 atoms, 4 k-points, cell with vacuum) on 16 vCPUs (AMD EPYC), summing to 2.5 min.", "Together these used 14 vCPU-hours.", "These runs were for 3 cuts of its faces together."]}}